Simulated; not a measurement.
{"formula": "SI2O6", "space_group": "C2/c", "property": "relaxed structure and formation energy", "method": {"name": "r²SCAN+rVV10", "program": "dft", "known_error": "On layered crystals in our tests, it missed measured formation enthalpies by 0.08 eV per atom and volumes by 1.9% on average. Its competing phases and elements may have used any of our builds. Put on one zero, their energies agreed within 0.13 meV per atom in nine of ten, but about one magnetic run in fifty ended in another state."}, "notes": ["A learned potential took the relaxation's first steps, and DFT finished it. No distortion of lower symmetry was looked for, except any that an order of spins or orbitals brings, so the crystal may be unstable against one.", "The values with spin–orbit coupling rest on a further run, with no atom moved. All the others leave it out.", "The hull is built from a list of measured and predicted phases of these elements, in the same method. Most of those were relaxed by a learned potential and then loosely by DFT, which in a few left the potential's cell as it was.", "A label such as O1 counts that element's sites, in the structure's order.", "Our list of phases has no other structure of this formula, so none was compared.", "The gap in r²SCAN+rVV10 is typically 20 to 30% too narrow, by our tests."], "structure": {"cell": {"a": 15.198, "b": 4.681, "c": 9.826, "beta": 125.14}, "sites": [["S", "4e", 0, 0.1852, 0.25], ["I", "8f", 0.1635, 0.2898, 0.7531], ["O", "8f", 0.0215, 0.3615, 0.1471], ["O", "8f", 0.0947, 0.0025, 0.3686], ["O", "8f", 0.2159, 0.4902, 0.1417]], "relaxed_in": "r²SCAN+rVV10", "before_relaxation": {"source": "a calculated one from the Materials Project", "space_group": "C2/c", "cell": {"a": 15.189, "b": 4.701, "c": 10.004, "beta": 124.19}, "sites": [["S", "4e", 0, 0.1828, 0.25], ["I", "8f", 0.1629, 0.2976, 0.7514], ["O", "8f", 0.0208, 0.3586, 0.1483], ["O", "8f", 0.0936, 0.0014, 0.3623], ["O", "8f", 0.2168, 0.4757, 0.1461]]}}, "values": {"formation_energy_eV_per_atom": -0.719, "energy_above_hull_meV_per_atom": 0, "cohesive_energy_eV_per_atom": 3.28, "band_gap_eV": 2.22, "gap_is_direct": false, "least_direct_gap_eV": 2.36, "density_g_per_cm3": 4.44, "volume_Å3_per_atom": 15.88, "magnetic_order": "none", "formation_energy_with_spin_orbit_eV_per_atom": -0.719, "band_gap_with_spin_orbit_eV": 2.12, "least_direct_gap_with_spin_orbit_eV": 2.26, "dimensions_of_bonding": 2, "is_polar": false, "nearest_neighbours_Å": {"S–O": 1.48, "I–O": 1.97}, "neighbours": {"S": "4 O (2 at 1.48 and 2 at 1.49 Å)", "I": "4 O (2 at 1.97 to 1.99 and 2 at 2.37 to 2.41 Å, the nearest two 95° apart)", "O1": "1 S at 1.48 Å and 1 I at 2.41 Å (S–O–I 125°)", "O2": "1 S at 1.49 Å and 1 I at 2.37 Å (S–O–I 117°)", "O3": "2 I at 1.97 and 1.99 Å (127° apart)"}, "lowest_mixture_of_other_formulas": [{"formula": "S2I2O11", "space_group": "P2_1/c", "share_of_atoms": 0.833, "formation_energy_eV_per_atom": -0.808, "structure_is_from": "the Materials Project"}, {"formula": "I2", "share_of_atoms": 0.089}, {"formula": "I2O5", "space_group": "P2_1/c", "share_of_atoms": 0.078, "formation_energy_eV_per_atom": -0.289, "structure_is_from": "the Materials Project"}], "energy_above_that_mixture_meV_per_atom": -23}, "notes_on_the_results": {"notes": ["Through its 4 O, S shares corners with 4 I. Through its 4 O, I shares corners with 2 S and 2 I (I–O–I 127°).", "The strongest bonds, judged by their lengths, form layers, and the shortest contact between those is O–O at 2.88 Å.", "The formation energy is relative to orthorhombic S₈, solid I₂ and O₂ molecules.", "No moments survive from a start with parallel spins.", "The band gap is indirect, from a point near k = (0, 0.16, 0) to a point near k = (0.11, 0, −0.13). At their nearest, the two edges' k-points lie 0.23 Å⁻¹ apart. The least direct gap lies at a point near k = (0.06, 0.03, −0.07). Here k is in the reciprocal axes of the conventional cell."]}, "run_times": {"relaxation_and_ground_state": ["r²SCAN+rVV10 single point, 2 runs (18 atoms): 10 s (24 k-points) and 19 s (36 k-points, spin-polarised) on 4 vCPUs (Intel Xeon 6975P-C).", "r²SCAN+rVV10 relaxation (18 atoms, 36 k-points, 12 steps): 19 s on 16 vCPUs (Intel Xeon).", "r²SCAN+rVV10 relaxation (18 atoms, 135 k-points, 2 steps): 3 s on one H100 GPU.", "r²SCAN+rVV10 single point with band energies, 3 runs (18 atoms, 40 k-points): from 6 s (bands at 18 k-points) to 21 s (bands at 86 k-points) on 16 vCPUs, summing to 34 s.", "r²SCAN+rVV10+SOC single point with band energies (18 atoms, 24 k-points, bands at 13 k-points): 10 s on 16 vCPUs (AMD EPYC).", "Together these used 19 vCPU-minutes and 3 s of an H100."]}}